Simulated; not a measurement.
{"formula": "LaZrNi2P2", "space_group": "P-3m1", "property": "optical response and colour of a metal", "method": {"name": "r²SCAN", "program": "dft", "known_error": "In our tests on 21 metals, its reflectance near 633 nm missed the measured one by 4 percentage points in the median, but by 19 to 28 in copper, TiN and AuAl₂, and in an earlier test by 38 in VN."}, "notes": ["The spectrum is that of independent particles, without local fields or spin–orbit coupling. The free electrons' damping isn't calculated, but taken as 0.1 eV. The transitions between bands are smeared by 0.1 eV, and their lifetimes, which would smooth peaks and dips, are left out.", "A reflectance is a flat surface's at normal incidence, and the colour is that of its mirror reflection in daylight. They and ε are means over polarisations. The film is free-standing and has that mean ε, and the sunlight is AM1.5G. The sphere is far smaller than the wavelength, and a value for a range is a mean over photon energy.", "r²SCAN misplaces the f levels of La, so the transitions from or to them are unreliable.", "The lowest plasmon is taken as the first energy at which ε₁ rises through zero with an ε₂ under 2, or under 5 if that zero is sharp. The strongest peak of energy loss can lie far higher. Over 8 eV ε₁ often grazes zero, so the plasmon can be many eV wide, and another zero could have counted. Its energy hasn't been tested against measurement."], "values": {"unscreened_plasma_energy_of_free_electrons_eV": 3.42, "least_unscreened_plasma_energy_over_polarisations_eV": 2.56, "polarisation_of_plasmon_and_onset": "across c", "lowest_plasmon_eV": 15.68, "interband_onset_eV": null, "reflectance_percent": {"450 nm": 41, "550 nm": 41, "633 nm": 40, "650 nm": 39}, "permittivity_at_633_nm": {"ε1": 6.2, "ε2": 13}, "interband_ε2": {"0.5 eV": 21, "0.75 eV": 20, "1 eV": 19, "1.25 eV": 20, "1.5 eV": 15, "2 eV": 13, "3 eV": 11, "5 eV": 8.5}, "colour_CIELAB": {"L*": 70, "a*": 0, "b*": 0, "C*": 0}, "sunlight_absorbed_by_an_opaque_piece_percent": 54, "daylight_through_a_10_nm_film_percent": 34, "width_of_hyperbolic_range_eV": 0.0, "absorption_of_a_small_sphere_in_water_um2_per_um3": {"400 to 700 nm": 14, "700 to 1350 nm": 7.5}, "mean_interband_ε2_from_800_to_2500_nm": 18}, "structure": {"cell": {"a": 3.848, "c": 7.895}, "sites": [["La", "1a", 0, 0, 0], ["Zr", "1b", 0, 0, 0.5], ["Ni", "2d", "1/3", "2/3", 0.284], ["P", "2d", "1/3", "2/3", 0.726]], "relaxed_in": "r²SCAN", "starting_structure": "a calculated one from the Alexandria database"}, "ground_state": {"method": "r²SCAN", "program": "dft", "energy_above_hull_meV_per_atom": 29, "magnetic_order": "none"}, "notes_on_the_results": {"notes": ["The free electrons' plasma energy is 3.42 eV (3.8 across c and 2.6 along c). The plasmon is given for light polarised across c, where the crystal conducts best. That polarisation's ε₁ first rises through zero at 0.87 eV, but with an ε₂ of 20 that is too damped to count as a plasmon. The lowest zero that is sharp, or has little loss, is the plasmon at 15.68 eV.", "Up to 8 eV, the mean ε₂ of the transitions between bands has a local peak of 9.8 at 6.0 eV. For light polarised across c, the ε₂ of the transitions between bands is already over 1 at 0.3 eV, the lowest energy that is looked at, so no onset is given. A clear window, in which it stays under 1 just above the plasmon, is looked for only where the plasmon lies under 5 eV.", "At 633 nm, by axis, ε is 5.9 + 10i across c and 6.9 + 18i along c. Depending on the polarisation, it reflects 36% across c and 47% along c, a contrast of 11 points.", "The absorption of a small sphere of it in water has no strong, clear peak between 0.5 and 5 eV, but rises to 48 μm² per μm³ by 5 eV. The sphere's plasmon needs ε₁ near −3.5 and a small ε₂.", "From 1.29 eV to 1.60 eV, ε₁ is negative for one polarisation and positive for another, and that is the widest of several such stretches. But to count as hyperbolic it has to be larger in size than ε₂ in both, and no such range is 0.05 eV wide. Within that stretch it comes nearest at 1.36 eV, where ε is −2.1 + 20i across c and 11 + 12i along c."]}, "run_times": {"this_property": ["r²SCAN single point with independent-particle optics (6 atoms, 726 k-points, 94 bands, k·p interpolation between the k-points): 55 s on 4 vCPUs (AMD EPYC)."]}}